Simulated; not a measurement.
{"formula": "V6WGe", "space_group": "Amm2", "property": "relaxed structure and formation energy", "method": {"name": "r²SCAN", "program": "dft", "known_error": "On alloys and other crystals with few anions or none in our tests, it missed measured formation enthalpies by 0.05 eV per atom and volumes by 1.5% on average. Its competing phases and elements may have used any of our builds. Put on one zero, their energies agreed within 0.13 meV per atom in nine of ten, but about one magnetic run in fifty ended in another state."}, "notes": ["A learned potential took the relaxation's first steps, and DFT finished it. No distortion of lower symmetry was looked for, except any that an order of spins or orbitals brings, so the crystal may be unstable against one.", "The values with spin–orbit coupling rest on a further run, with no atom moved. All the others leave it out.", "The hull is built from a list of measured and predicted phases of these elements, in the same method. Most of those were relaxed by a learned potential and then loosely by DFT, which in a few left the potential's cell as it was.", "In our tests the cohesive energies of 22 transition metals missed by 0.4 eV per atom on average, and a compound carries its elements' errors in proportion.", "The states at the Fermi level are averaged over about 0.1 eV.", "A label such as V1 counts that element's sites, in the structure's order.", "The formation energy is relative to bcc V, bcc W and diamond Ge.", "Our list of phases has no other structure of this formula, so none was compared."], "values": {"formation_energy_eV_per_atom": -0.17, "energy_above_hull_meV_per_atom": 50, "cohesive_energy_eV_per_atom": 5.15, "band_gap_eV": 0.0, "states_at_fermi_level_per_eV_per_atom": 0.97, "unenhanced_sommerfeld_coefficient_mJ_per_K2_per_mol_of_atoms": 2.29, "density_g_per_cm3": 8.57, "volume_Å3_per_atom": 13.61, "magnetic_order": "none", "formation_energy_with_spin_orbit_eV_per_atom": -0.167, "band_gap_with_spin_orbit_eV": 0.0, "states_at_fermi_level_with_spin_orbit_per_eV_per_atom": 0.96, "dimensions_of_bonding": 3, "is_polar": true, "nearest_neighbours_Å": {"V–V": 2.55, "V–Ge": 2.59, "V–W": 2.59}, "neighbours": {"V1": "10 V (8 at 2.59 to 2.62 and 2 at 3.04 Å), 2 Ge at 2.97 Å and 2 W at 3.01 Å", "V2": "10 V (8 at 2.55 to 2.62 and 2 at 3.04 Å), 2 Ge at 3.00 Å and 2 W at 3.06 Å", "V3": "10 V at 2.55 to 3.20 Å, 2 W at 2.59 and 2.62 Å and 2 Ge at 2.67 Å", "V4": "10 V (4 at 2.59 to 2.62 and 6 at 2.97 to 3.04 Å), 2 Ge at 2.59 and 2.62 Å and 2 W at 2.62 Å", "W": "12 V (8 at 2.59 to 2.62 and 4 at 3.01 to 3.06 Å) and 2 Ge at 2.97 Å", "Ge": "12 V at 2.59 to 3.00 Å and 2 W at 2.97 Å"}, "lowest_mixture_of_other_formulas": [{"formula": "V7Ge", "space_group": "Pm-3", "share_of_atoms": 0.55, "formation_energy_eV_per_atom": -0.205, "structure_is_by_analogy": true}, {"formula": "V3Ge", "space_group": "Pm-3n", "share_of_atoms": 0.225, "formation_energy_eV_per_atom": -0.384, "structure_is_from": "the Materials Project"}, {"formula": "V4W5", "space_group": "C2/m", "share_of_atoms": 0.225, "formation_energy_eV_per_atom": -0.09, "structure_is_from": "OQMD"}], "energy_above_that_mixture_meV_per_atom": 50}, "structure": {"cell": {"a": 4.26, "b": 6.008, "c": 8.511}, "sites": [["V", "2a", 0, 0, 0], ["V", "2b", 0.5, 0, 0.2553], ["V", "4d", 0, 0.2333, 0.2562], ["V", "4e", 0.5, 0.2471, 0.0058], ["W", "2a", 0, 0, 0.5127], ["Ge", "2b", 0.5, 0, 0.7562]], "relaxed_in": "r²SCAN", "before_relaxation": {"source": "a calculated one from the Alexandria database", "space_group": "Amm2", "cell": {"a": 4.281, "b": 6.043, "c": 8.548}, "sites": [["V", "2a", 0, 0, 0], ["V", "2b", 0.5, 0, 0.2548], ["V", "4d", 0, 0.2341, 0.2558], ["V", "4e", 0.5, 0.2469, 0.0057], ["W", "2a", 0, 0, 0.5121], ["Ge", "2b", 0.5, 0, 0.7561]]}}, "notes_on_the_results": {"notes": ["No lower state came from starting with parallel or opposed spins."]}, "run_times": {"relaxation_and_ground_state": ["The learned potential PET-OMat, first guess at the structure, which DFT may not use (8 atoms): 9 s on 4 vCPUs (AMD EPYC).", "r²SCAN single point, 14 runs (8 atoms): from 8 s (90 k-points, spin-polarised) to 40 s (768 k-points) on 4 vCPUs, summing to 4.9 min.", "r²SCAN relaxation (8 atoms, 360 k-points, 6 steps): 11 s on 16 vCPUs (AMD EPYC).", "r²SCAN single point with band energies (8 atoms, 420 k-points, bands at 346 k-points): 14 s on 16 vCPUs (AMD EPYC).", "r²SCAN single point with density of states (8 atoms, 216 k-points, 1,728-point k-mesh for the density of states): 9 s on 16 vCPUs (AMD EPYC).", "r²SCAN+SOC single point with density of states (8 atoms, 216 k-points, 1,728-point k-mesh for the density of states): 37 s on 16 vCPUs (AMD EPYC).", "Together these used 39 vCPU-minutes."]}}